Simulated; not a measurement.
{"step": "Al(CH3)* + H* → Al* + CH4*", "face": "Al₃Ti(110)", "about": "Part of a network of reactions for the thermal atomic layer deposition of Al3Ti on itself. The slab was cut from the crystal at rev-vdW-DF2's lattice (a = 3.833, c = 8.610 Å), and is 8.1 Å thick, with its lowest 57% of atoms held and Al outermost. In rev-vdW-DF2 it had the lowest surface energy of 23 endings of 9 low-index faces that aren't polar, each in its smallest cell, at chemical potentials midway between those of the film's equilibria with its two neighbouring solids. In rev-vdW-DF2's tests of this slab with Cl, CO and an adatom, a finer k-mesh than the energies' moved an energy of adsorption by up to 0.03 eV (1.9%), a wider cell (where the site was the same) by 0.007 eV (0.5%), and more held layers by 0.07 eV (4.5%), where the percentages are of those energies' mean size.", "method": "Plane-wave PAW DFT in our DFT code. rev-vdW-DF2 made the structures and vibrations, from starts that learned potentials proposed, and r²SCAN+rVV10, optB88-vdW and RPBE are single points on those structures. optB88-vdW is close kin to rev-vdW-DF2, so their agreement shows little, and RPBE has no dispersion, so it binds large fragments too weakly. A star marks what is adsorbed. Each fragment is alone in its cell on a clean face, where a film that grows is crowded and rough. Energies are electronic, with no zero-point energy unless they say so. The slab is Al66Ti18, with its lowest 48 atoms held, in a cell of 1.40 nm² by 25 Å, with a dipole correction. Its k-mesh is 2×2 shifted for structures and 3×3 shifted for energies, which are extrapolated from a Gaussian smearing of 0.2 eV. Each energy had a search for lower electronic states. rev-vdW-DF2's also tested for a magnet, and the other methods have spin only where it found one. Wavenumbers are with the slab held still, so by the reduced mass the stretch of a bond to one of its atoms is too low, by up to about half where that atom is much the lighter. Reactants and products are each at their lowest found, and apart, from runs that aren't among those timed here. Atoms count as bonded within 1.22 times the sum of their covalent radii plus 0.1 Å, and hollows of different stacking aren't told apart.", "search": "The learned potential PET-MAD began 18 scans and 40 guesses with the bonds half made, and refined the lowest, which it also tried at 24 other places. Another learned potential climbed from 32 copies of the lowest tops. DFT tried 4 of the lowest paths, and a lower one may exist. Moves between sites and conformers are taken to be faster than the step. One calculator jumped between all these structures, which is the likely cause of any warning on its trajectory's energy.", "known_errors": ["Against 15 barriers of small molecules on Ru, Rh, Ir and NiAl, derived from measurements (three are those of functionals that match molecular beams, one of them RPBE), the mean absolute error was 0.41 eV (46% of the mean size) in rev-vdW-DF2, 0.50 (55%) in r²SCAN+rVV10, 0.35 (39%) in optB88-vdW and 0.16 (18%) in RPBE. On average rev-vdW-DF2 put the 7 from the gas 0.56 eV (77%) too low, the 5 splittings on the surface 0.29 eV (31%) too low and the 3 recombinations 0.28 eV (22%) too high. In rev-vdW-DF2, 29 differences between them of over 0.2 eV (0.87 on average) were 58% off, and 86% had the right sign. So rev-vdW-DF2 missed our pass mark (0.2 eV and 25%, with differences under 50% off and 85% right in sign). RPBE met it. Trends between faces are barely tested. No measured case had a halogen, a precursor or a large ligand, or was on Mo or a silicide.", "In all 26 whole reactions that were checked against tabulated enthalpies (of metal halides, carbonyls and RuO₄), all four methods put the way from the gaseous precursor to the film too far uphill, by a mean 1.6 to 1.9 eV a molecule (47% to 57% of the mean size). Their spread doesn't show this error, and how it's shared among the steps is unknown.", "A random 162 steps were searched again on PET-MAD alone, about three times as hard and from another seed. In rev-vdW-DF2 its top was over 0.1 eV lower (about 14% of a typical barrier) in 24, and that much higher in 11. Only 10 of the lower ones were converged saddles that lead to the products, and those were at most 0.5 eV lower.", "As a test of the program alone, VASP made r²SCAN+rVV10 single points on the same structures for 1099 steps of smaller fragments without spin. Its barriers differed from our DFT code's by a mean 0.004 eV (0.6% of their mean size), and by at most 0.03."], "outcome": "The top is a saddle that was converged on DFT's forces, with a negative curvature along its mode. DFT relaxations from its two sides gave the structures before and after it. Those could stop at 0.05 eV/Å, so either may be a shelf and no true minimum.", "top_above_the_reactants_eV": {"rev-vdW-DF2": 1.83, "r²SCAN+rVV10": 1.91, "optB88-vdW": 1.88, "RPBE": 1.78, "range": "0.13 eV, 7% of their mean size (0.08 eV without RPBE)"}, "reaction_energy_eV": {"rev-vdW-DF2": 0.04, "r²SCAN+rVV10": 0.12, "optB88-vdW": 0.03, "RPBE": -0.19, "range": "0.31 eV, of values near zero (0.09 eV without RPBE)", "signs": "differ, but only by RPBE's"}, "rates": {"about": "By transition-state theory, at kT/h over the highest in free energy of the top and the two sides, with no tunnelling, diffusion or count of equivalent paths. Where two fragments meet, a constant is per site, and is to be multiplied by both coverages. The adsorbate's atoms vibrate harmonically on a rigid slab, with imaginary modes and those under 50 cm⁻¹ raised to that, which understates the entropy of what is loosely bound.", "°C": [200, 300, 400], "forward": {"rev-vdW-DF2_zero_point_change_to_the_top_eV": -0.03, "rev-vdW-DF2_prefactor_over_the_top_at_300_°C_per_s": "4.2e+12", "log10_rate_constant_per_s": {"rev-vdW-DF2": [-6.5, -3.1, -0.8], "r²SCAN+rVV10": [-7.4, -3.9, -1.4], "optB88-vdW": [-7.1, -3.6, -1.2], "RPBE": [-6.0, -2.7, -0.4], "range": [1.4, 1.2, 1.0], "range_without_RPBE": [0.9, 0.8, 0.6]}}, "backward": {"rev-vdW-DF2_zero_point_change_to_the_top_eV": -0.14, "rev-vdW-DF2_prefactor_over_the_top_at_300_°C_per_s": "6.3e+10", "log10_rate_constant_per_s": {"rev-vdW-DF2": [-6.7, -3.7, -1.5], "r²SCAN+rVV10": [-6.7, -3.7, -1.5], "optB88-vdW": [-7.5, -4.3, -2.1], "RPBE": [-8.6, -5.3, -2.9], "range": [1.9, 1.6, 1.4], "range_without_RPBE": [0.8, 0.6, 0.6]}}}, "in_rev-vdW-DF2": {"apart": {"Al(CH3)*": "Al to 4 Al and 1 Ti", "H*": "H to 2 Al and 1 Ti", "Al*": "Al to 5 Al", "CH4*": "no bond to the slab"}, "along_the_path": {"before": {"eV_against_the_top_on_the_structures_mesh": -1.86, "parting_Al1–C2_Å": 1.97, "forming_C2–H6_Å": 2.9, "bonded": "Al to 3 Al and 1 Ti; H to 1 Al"}, "top": {"eV_against_the_top_on_the_structures_mesh": 0.0, "parting_Al1–C2_Å": 2.18, "forming_C2–H6_Å": 1.44, "bonded": "Al to 3 Al and 1 Ti"}, "after": {"eV_against_the_top_on_the_structures_mesh": -1.79, "parting_Al1–C2_Å": 5.82, "forming_C2–H6_Å": 1.1, "bonded": "Al to 5 Al"}}, "at_the_top": {"bonds_to_the_slab_Å": {"Al1–Ti(s)": [2.53], "Al1–Al(s)": [2.62, 2.82, 2.91]}, "own_bonds_Å": {"Al1–C2": 2.18, "C2–H3": 1.1, "C2–H4": 1.1, "C2–H5": 1.1, "Al1–H6": 1.76}, "bader_charge_e": -0.19, "bader_charges_e": {"Al1": 0.43, "C2": -0.47, "H3": 0.04, "H4": 0.06, "H5": 0.04, "H6": -0.29}, "work_function_eV": {"clean": 4.3, "with_it": 3.77}, "d_band_centre_of_the_bonded_atoms_when_clean_eV": 1.23, "largest_move_of_a_slab_atom_Å": 0.3, "wavenumbers_cm-1": "1358i 60 92 109 115 186 219 399 450 791 859 1131 1334 1395 1555 2917 2997 3037", "structure_Å": "Al1 0.00 0.00 1.15; C2 -0.78 0.26 3.16; H3 -1.49 -0.58 3.19; H4 -1.20 1.09 3.74; H5 0.18 0.00 3.64; H6 -0.95 1.17 2.06; Ti(s) 0.50 -0.21 -1.32; Al(s) -0.91 -2.40 -0.02; Al(s) 1.81 1.98 0.01; Al(s) -1.00 2.20 0.15"}}, "run_times": ["a search for a fragment's poses with the learned potential PET-MAD (89 atoms): 112 s on 16 vCPUs (AMD EPYC).", "a search for a step's saddles with the learned potential PET-MAD (90 atoms): 2,805 s on 16 vCPUs (Intel Xeon).", "rev-vdW-DF2 search for a saddle and its ends in our DFT code, with the learned potential PET-MAD choosing the steps, 2 runs (90 atoms): 471 to 998 s each on 16 vCPUs (AMD EPYC).", "rev-vdW-DF2 relaxation of a slab in our DFT code (84 atoms): 22 s on 16 vCPUs (AMD EPYC).", "rev-vdW-DF2 single point on a slab in our DFT code, with a search for lower electronic states, 3 runs (84 to 90 atoms): 16 to 313 s each on 16 vCPUs (AMD EPYC).", "r²SCAN+rVV10 single point on a slab in our DFT code, with a search for lower electronic states, 2 runs (84 to 90 atoms): 87 to 360 s each on 16 vCPUs (AMD EPYC, Intel Xeon).", "optB88-vdW single point on a slab in our DFT code, with a search for lower electronic states, 2 runs (84 to 90 atoms): 23 to 53 s each on 16 vCPUs (AMD EPYC).", "RPBE single point on a slab in our DFT code, with a search for lower electronic states, 2 runs (84 to 90 atoms): 21 to 81 s each on 16 vCPUs (AMD EPYC, Intel Xeon).", "searches for saddles and their ends with a learned potential, and not DFT (90 atoms): 7 s on one shared H100.", "rev-vdW-DF2 force constants of an adsorbate by finite differences in our DFT code (90 atoms): 584 s on 16 vCPUs (AMD EPYC)."]}